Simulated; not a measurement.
{"formula": "TiPtAuZn", "space_group": "F-43m", "property": "Mössbauer parameters", "of": {"nucleus": "197Au"}, "method": {"name": "r²SCAN", "program": "dft", "known_error": "In our tests on ten salts, and no alloy, its splittings missed the measured ones by 0.4 mm/s on average, and by as much where they were small."}, "notes": ["The parameters are for atoms at rest. They are calculated with harder PAW data than usual. Velocities are for the γ ray of 77.3 keV.", "The line was fitted to shifts from −1.47 to +2.45 mm/s, so one outside that range may be further off.", "The values leave out spin–orbit coupling."], "structure": {"cell": {"a": 6.292}, "sites": [["Ti", "4a", 0, 0, 0], ["Pt", "4c", 0.25, 0.25, 0.25], ["Au", "4d", 0.75, 0.75, 0.75], ["Zn", "4b", 0.5, 0.5, 0.5]], "relaxed_in": "r²SCAN", "starting_structure": "a calculated one from the Open Quantum Materials Database"}, "values": {"sites": {"Au": {"isomer_shift_mm_per_s": null, "quadrupole_splitting_mm_per_s": 0}}}, "ground_state": {"method": "r²SCAN", "program": "dft", "energy_above_hull_meV_per_atom": 78, "magnetic_order": "none"}, "notes_on_the_results": {"notes": ["At Au the isomer shift comes out as +3.80 mm/s.", "By Löwdin's projections, Au's d orbitals hold 9.64 electrons. These counts move charge from anions to cations, so they compare only between sites with like neighbours, and to about 0.03 electron.", "The isomer shift is against a source in Pt, from the density at the nucleus by a straight line that is fitted to the measured shifts of 12 sites. It misses those by nearly a fifth of their range, so the shift isn't given as a value."]}, "run_times": {"this_property": ["r²SCAN single point with electric field gradients, 2 runs (4 atoms, 800 eV cutoff): 38 s (18×18×18 k-mesh) and 2.5 min (25×25×25 k-mesh) on 4 vCPUs (Intel Xeon).", "r²SCAN single point (4 atoms, 15×15×15 k-mesh): 17 s on 4 vCPUs (Intel Xeon).", "Together these used 14 vCPU-minutes."]}}